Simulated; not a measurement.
{"property": "migration barrier, by several methods", "host": "Al2O3", "host_structure": "corundum", "defect": "interstitial N", "charge": 3, "unpaired_electrons": 0, "definition": "The highest point of the lowest path that was found on which the guest can travel without end in at least one direction, counted from the defect's lowest form (a form is a relaxed local minimum), at a fixed charge and spin. As for diffusion in equilibrium, the path needn't pass through that form, though a guest that starts there has to get out of it first. The guest may take a host atom's site while that atom stays beside it (within 3.3 Å for the lowest form, unless the path has a lower one, and about 4.7 Å on the way, or 0.3 Å more in the larger cell). It leaves out the energy to form the defect, and any trapping at others. That path is r²SCAN's, for travel in all three dimensions. A rough first look in r²SCAN tried the charges +3, +1, −1 and −3. This one was taken as the lowest of those over part of the gap. It needn't be the stable one at a given Fermi level.", "in_every_method": "The structures are r²SCAN's, in fixed supercells on the host's r²SCAN lattice, and the other methods' values are at those. A method shares the doubts of those that it builds on. There is no zero-point, thermal or spin–orbit term, and the two functionals have no added dispersion term. The values are for supercells with no spin polarisation, and a state with opposite moments on two parts of the defect can be lower. A charged cell has a uniform background, and no correction, which would nearly cancel in a barrier.", "check_against_measurements": "The only measured barriers of interstitials in oxides were of H, Li and He in TiO₂, SnO₂ and In₂O₃. The methods agreed far better with each other than with those. The search can miss a lower form or path, which no later method would mend, and a measured barrier can include trapping or be along a harder direction.", "methods": [{"method": "r²SCAN", "program": "dft", "how": "Plane-wave PAW DFT, on the host's r²SCAN lattice, with the supercell fixed and all atoms free. Forms were relaxed from many starts and joined by climbing-image elastic bands, in r²SCAN at 420 eV, in 80 sites with one mean-value k-point. The search then went on from its low forms and hops in 270 sites with the Γ point. In all it took 156 relaxations and 147 bands in r²SCAN. r²SCAN's barrier is from single points on the deciding structures, at 520 eV with one mean-value k-point. Those runs were made earlier, and aren't among the times below.", "known_error": "It missed 5 measured barriers in oxides by 0.42 eV on average (at worst 1.16 too low).", "doubts": ["Some of these results are doubtful; see the notes after them."], "barrier_eV": 3.13, "notes_on_the_results": {"doubts": ["r²SCAN's barrier changed by +0.36 eV from the smaller supercell to the larger, so it may not be converged in the cell's size."]}}, {"method": "HSE06", "program": "dft", "how": "r²SCAN's value, plus the change from r²SCAN to HSE06 in self-consistent single points, in 80 sites at 520 eV with one mean-value k-point.", "known_error": "It missed 5 measured barriers in oxides by 0.44 eV on average (at worst 1.17 too low).", "doubts": ["Some of these results are doubtful; see the notes after them."], "barrier_eV": 3.32, "notes_on_the_results": {"doubts": ["r²SCAN's value in the smaller cell, where this and the later corrections are taken, differs from the larger cell's by 0.36 eV."]}}, {"method": "RPA+ on r²SCAN's orbitals", "program": "dft", "how": "r²SCAN's value, plus the change from r²SCAN to exact exchange with random-phase correlation and a local short-range correction, evaluated once on r²SCAN's orbitals. That is for the whole cell of 80 sites at 500 eV, without the cores' correlation, at the one k-point (½, ½, 0).", "known_error": "It missed 5 measured barriers in oxides by 0.47 eV on average (at worst 1.16 too low). Another k-point moved its change by up to 0.24 eV in a test with a small gap, and by 0.03 or less in four others.", "barrier_eV": 3.37, "each_run_with_its_scf": ["5.4 minutes on 32 vCPUs, with 14 GiB", "5.6 minutes on 32 vCPUs, with 14 GiB"]}, {"method": "RPA+ on HSE06's orbitals", "program": "dft", "how": "HSE06's value, plus the change from HSE06 to exact exchange with random-phase correlation and a local short-range correction, evaluated once on HSE06's orbitals. That is for the whole cell of 80 sites at 500 eV, without the cores' correlation, at the one k-point (½, ½, 0).", "known_error": "It missed 5 measured barriers in oxides by 0.47 eV on average (at worst 1.16 too low). Other k-points moved its change by up to 0.05 eV in five hops in Si and Ge.", "barrier_eV": 3.38, "each_run_with_its_scf": ["7.0 minutes on 32 vCPUs, with 19 GiB", "6.8 minutes on 32 vCPUs, with 19 GiB"]}, {"method": "CCSD(T) embedded in RPA+", "program": "dft", "how": "The value in RPA+ on HSE06's orbitals, plus the change when coupled cluster with singles, doubles and perturbative triples replaces it for 58 electrons on and around 1 N, 2 Al and 7 O, in the same cell and at the same k-point. It keeps about 8 to 11 virtual natural orbitals for each occupied one, with an MP2 correction for more. The rest of the crystal stays in RPA+.", "known_error": "It missed 5 measured barriers in oxides by 0.46 eV on average (at worst 1.13 too low). A larger region or more virtual orbitals moved it by up to 0.03 eV in five simple closed-shell hops.", "barrier_eV": 3.42, "each_run_with_its_scf_and_rpa": ["22.1 minutes on 32 vCPUs, with 38 GiB", "25.2 minutes on 32 vCPUs, with 38 GiB"]}], "warnings_in_those_runs": {"correlation_precision": "With these settings, the correlated method runs partly below double precision."}, "structures": {"about": "r²SCAN's places in the smaller cell, in Å, of the atoms near the change, at the minimum and then at the saddle, where like atoms are paired by nearness. The saddle needn't lie beside the minimum, so the arrows needn't show a single hop, and an atom's periodic image may be nearer to the guest than the place that is shown. A star marks CCSD(T)'s region.", "unit_cell_ang": [[4.759, 0.0, 0.0], [-2.379, 4.121, 0.0], [0.0, 0.0, 12.995]], "supercell_ang": [[4.759, 8.242, 0.0], [-4.759, 8.242, 0.0], [0.0, -5.495, 8.663]], "atoms": ["N* 0.00 0.00 0.00 → -0.20 1.40 -0.88", "Al* 0.00 0.00 1.94 → 0.01 -0.16 0.98", "O* 0.61 1.19 -0.46 → 0.95 0.99 -0.52", "O* -1.34 -0.07 -0.46 → -1.34 0.27 -0.38", "O* 0.73 -1.13 -0.46 → 0.72 -1.36 -0.21", "O* -0.93 1.40 -2.64 → -0.54 1.39 -2.29", "O* -0.97 -1.45 1.82 → -1.00 -1.40 1.80", "O* 1.73 -0.11 1.83 → 1.64 -0.15 1.78", "O* -0.77 1.56 1.83 → -0.67 1.47 1.70", "Al* -0.04 2.76 0.48 → -0.19 2.89 0.49", "O -1.65 2.85 -0.41 → -1.82 2.96 -0.38", "Al -2.31 1.39 -1.30 → -2.53 1.45 -1.19", "O 0.70 -1.45 3.89 → 0.73 -1.48 3.93", "O -1.61 0.12 3.89 → -1.64 0.12 3.91", "O 0.91 1.34 3.89 → 0.99 1.41 3.94", "Al 2.42 -1.35 0.48 → 2.39 -1.37 0.42", "Al 2.36 1.31 -1.30 → 2.54 1.35 -1.38", "Al -2.37 -1.42 0.48 → -2.46 -1.47 0.53", "Al 0.00 0.00 -3.24 → 0.11 -0.09 -3.27", "O 1.62 2.61 -2.59 → 1.72 2.63 -2.58", "Al -0.03 -2.81 2.62 → -0.04 -2.75 2.61", "Al 2.45 1.38 2.62 → 2.34 1.30 2.56", "Al -2.42 1.43 2.62 → -2.32 1.38 2.54", "O 0.91 4.08 -0.39 → 0.88 4.08 -0.39", "Al 0.00 0.00 4.87 → 0.03 0.02 4.77", "Al -0.03 2.82 -3.39 → 0.11 2.88 -3.41", "O 1.68 0.10 -2.64 → 1.78 0.08 -2.68", "Al -0.05 -2.69 -1.30 → -0.01 -2.63 -1.21", "Al -2.42 -1.40 3.11 → -2.39 -1.38 3.14", "Al 2.42 -1.39 3.11 → 2.39 -1.39 3.08", "Al -0.01 2.79 3.11 → 0.03 2.73 3.07", "O 1.46 2.72 1.78 → 1.46 2.73 1.78", "O -3.09 -0.09 1.78 → -3.12 -0.10 1.76", "O 1.62 -2.63 1.78 → 1.63 -2.68 1.87", "O -0.75 -1.51 -2.64 → -0.74 -1.50 -2.58"]}, "run_times": ["r²SCAN single point, in the DFT code, 2 runs (81 atoms): 7 to 8 s each on 16 vCPUs (AMD EPYC).", "HSE06 single point, in the DFT code, 2 runs (81 atoms): 18 to 22 s each on 16 vCPUs (AMD EPYC).", "RPA+ single point on r²SCAN's orbitals, in the DFT code, 2 runs (81 atoms): 324 to 338 s each on 32 vCPUs (AMD EPYC).", "RPA+ single point on HSE06's orbitals, in the DFT code, 2 runs (81 atoms): 410 to 420 s each on 32 vCPUs (AMD EPYC).", "CCSD(T) within RPA+ single point on HSE06's orbitals, in the DFT code, 2 runs (81 atoms): 1,327 to 1,517 s each on 32 vCPUs (AMD EPYC)."]}